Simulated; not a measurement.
{"formula": "SrGa2Ge2O8", "space_group": "P2_1/c", "property": "point defect", "of": {"defect": "Ge on Ga's site", "site": ["Ga", "4e", 0.069, 0.6934, 0.0532]}, "method": {"name": "HSE06 supercell at one k-point, with the atoms held where r²SCAN left them after a search in PBEsol, and corrected for its size", "program": "VASP 6.6.1, with our DFT code for the band gap and the permittivities, and pydefect 0.10.1 for the correction", "known_error": "This sort of defect wasn't checked systematically, but donors' levels deeper than 0.1 eV were 0.3 eV from measured ones on average, and anion vacancies' 0.5 eV."}, "notes": ["Only the nearest neighbours are listed, so longer bonds may be left out.", "The remaining notes are on the crystal's structure and ground state.", "The gap in r²SCAN is typically 20 to 30% too narrow, by our tests."], "caution": "Some of these results are doubtful; see the notes after them.", "structure": {"cell": {"a": 8.592, "b": 9.694, "c": 9.214, "beta": 90.51}, "sites": [["Sr", "4e", 0.2499, 0.0869, 0.1152], ["Ga", "4e", 0.069, 0.6934, 0.0532], ["Ga", "4e", 0.4329, 0.0762, 0.7348], ["Ge", "4e", 0.0618, 0.0799, 0.7428], ["Ge", "4e", 0.4411, 0.6986, 0.0575], ["O", "4e", 0.0166, 0.0789, 0.3089], ["O", "4e", 0.0666, 0.6271, 0.6183], ["O", "4e", 0.0697, 0.1976, 0.6001], ["O", "4e", 0.2448, 0.075, 0.8292], ["O", "4e", 0.2614, 0.6348, 0.0022], ["O", "4e", 0.4243, 0.1981, 0.5843], ["O", "4e", 0.433, 0.6296, 0.6174], ["O", "4e", 0.4809, 0.0917, 0.3055]], "relaxed_in": "r²SCAN", "starting_structure": "a measured one from the Crystallography Open Database"}, "values": {"host_band_gap_eV": 5.15, "stable_charges": null, "transition_levels": [{"charges": "+1/-1", "above_valence_band_eV": null, "below_conduction_band_eV": null}]}, "ground_state": {"method": "r²SCAN", "program": "our DFT code", "energy_above_hull_meV_per_atom": 0, "magnetic_order": "none"}, "notes_on_the_results": {"notes": ["Charges from +1 to −1 were calculated, in a supercell of 104 atoms whose images lie 12.5 Å apart. There, at one mean-value k-point, away from Γ, VASP relaxed 13 defect structures with PBEsol, and then, with r²SCAN, the best at each charge that the defect held. A relaxation stops, often at its first step in the second functional, once it is predicted to gain under 4 meV more in the first or 8 meV in the second, and that gain is counted. One that runs out of steps may have up to 50 meV left. The size correction (after Kumagai and Oba) uses a static permittivity of 7.0 to 7.6 by axis. Of two sites it is on the one that is lowest at a charge of +1, by 0.02 eV in PBEsol. Its other charges were started only there, and on another site its levels may differ.", "VASP then ran HSE06 on three of the defect's structures and on the perfect cell, with the atoms held. Those are the states that were stable in r²SCAN or might become so, and the hybrid hasn't tested any other charge. The valence-band top is the perfect cell's highest level, moved by r²SCAN's step from its k-point to the true top, and the gap of 5.1 eV is HSE06's by our DFT code.", "As the Fermi level rises through the gap, the defect's charge seems to go from +1 to −1. (+1/−1) isn't settled: at a charge of 0, the study in r²SCAN, with self-interaction taken out, traps its electron, and the hybrid binds it less than that study does, and by under 0.6 eV if at all, on a structure from that study. Whatever that state's energy, the charges +1 and −1 cross 4.67 eV above the valence-band top and 0.47 eV below the conduction-band bottom, so the donor level is at least that deep. The charge of −1 may not be stable at all, since the state at a charge of 0 may lie lower.", "Counting from the valence-band top, the study from r²SCAN's energies, in the same gap, has (+1/0) at 4.19 eV; (0/−1) unsettled at 4.79 eV. That study's energy at a charge of 0 isn't plain r²SCAN's, whose self-interaction tends to spread a carrier. The trapped electron's energy is taken from its orbital, as calculated in the same structure without that carrier. Not all of that study's levels are settled.", "At a charge of +1, it has 4 O at 1.76 Å, where Ga had 4 O at 1.81 to 1.85 Å. At a charge of −1, it has 3 O at 1.89 to 1.93 Å, where Ga had 4 O at 1.81 to 1.85 Å (of which 1 O is now 2.86 Å away), and lies 0.3 Å off the site, and one O atom has moved 1.4 Å away from the defect's site.", "With self-interaction taken out, the study in r²SCAN traps an electron 0.95 eV from the conduction-band bottom, at a charge of 0. Methods can differ by half an eV or more on such a carrier, even on one structure.", "These further numbers aren't settled. A state at a charge of 0 isn't counted, since a carrier is bound less than in r²SCAN with its self-interaction taken out. If it is counted, then by HSE06's own states, at +1, 0 and −1, the metastable (+1/0) lies 0.12 eV below the conduction-band bottom.", "HSE06 often makes so wide a gap too narrow, by a few tenths of an eV or, in the widest, by over 2 eV, so levels may lie further from one edge or both than is given, and one just inside the true gap may be missed."]}, "run_times": {"this_property": ["Our DFT code, r²SCAN single point (52 atoms, 16 k-points): 18 s on 16 vCPUs (AMD EPYC).", "Our DFT code, HSE06 single point (52 atoms, 8 k-points): 2.4 min on 32 vCPUs (AMD EPYC).", "Our DFT code, r²SCAN single point with band energies (52 atoms, 36 k-points, bands at 4 k-points): 25 s on 16 vCPUs (AMD EPYC).", "Our DFT code, r²SCAN DFPT Γ-point phonons, permittivity and Born charges with their ground state (52 atoms, 16 k-points, further k-points of its own for the field's response): 5.2 min on 16 vCPUs (AMD EPYC).", "pydefect, finite-size charge corrections, 19 runs: 2 to 3 s each on 4 vCPUs (AMD EPYC), summing to 42 s.", "Its runs, timed or not, include those on the perfect crystal, and the semilocal search for the defect's structures."]}}